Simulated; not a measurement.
{"formula": "SrFePuN3", "space_group": "P2_1/m", "property": "magnetic ground state among collinear orders", "method": {"name": "r²SCAN", "program": "dft", "known_error": "On compounds of Ce, Yb and the actinides in our tests, it told rightly whether a magnet has a net moment or is an antiferromagnet in 29 of 41, and gave moments to 30 of 43 that have no magnetic order."}, "notes": ["The moments are spins alone, and a site's is that within a sphere whose radius is about 0.4 of its atom's shortest bond.", "A label such as N1 counts that element's sites, in the structure's order.", "The values with spin–orbit coupling rest on a further run, with no atom moved and the spins started along c. All the others leave it out. A small change in an actinide's spin doesn't show that the coupling matters little.", "A partly filled 5f shell has several states in r²SCAN, and a calculation can end in one that is up to 0.1 eV per atom above the lowest, with another gap and another ranking of the magnetic orders.", "The moments on plutonium are the spins alone, without the orbital moment, which opposes the spin and is usually as large or larger. The real moments on plutonium, and their order, may be quite different, or they may vanish.", "r²SCAN puts the filled 5f levels of plutonium too high and the empty ones too low, so the real gap may be much wider than r²SCAN's."], "caution": "Some of these results are doubtful; see the notes after them.", "values": {"magnetic_order": "antiferromagnetic", "kind_of_order_is_decided_in_this_method": false, "net_moment_μB_per_formula_unit": 0.0, "site_moments_μB": {"Fe": [2.83, -2.83], "Pu": [3.46, -3.46], "N1": [0.23, -0.23], "N2": [0.18, -0.18], "N3": [0.03, -0.03]}, "with_spin_orbit": {"sizes_of_spin_moments_μB": {"Fe": 2.82, "Pu": 3.27, "N": {"from": 0.04, "to": 0.22}}}, "without_it_on_the_same_k_points": {"sizes_of_spin_moments_μB": {"Fe": 2.83, "Pu": 3.46, "N": {"from": 0.03, "to": 0.23}}}, "list_of_orders_from_another_structure_or_filling": [{"order": "the ground state's order (spins opposed in all of the Fe–Fe pairs at 2.43 Å, all of the Fe–Pu pairs at 2.98 Å, none of the Pu–Pu pairs at 3.47 Å, none of the Fe–Pu pairs at 4.13 Å and all at 5.74 Å)", "energy_meV_per_magnetic_atom": -293}, {"order": "spins opposed in all of the Fe–Fe pairs at 2.43 Å, all of the Fe–Pu pairs at 2.98 Å, half of the Pu–Pu pairs at 3.47 Å, none of the Fe–Pu pairs at 4.13 Å and 2/3 at 5.74 Å", "energy_meV_per_magnetic_atom": -275}, {"order": "spins opposed in all of the Fe–Fe pairs at 2.43 Å, all of the Fe–Pu pairs at 2.98 Å, half of the Pu–Pu pairs at 3.47 Å, none of the Fe–Pu pairs at 4.13 Å and all at 5.74 Å", "energy_meV_per_magnetic_atom": -273}, {"order": "Fe opposed to Pu (spins opposed in none of the Fe–Fe pairs at 2.43 Å, all of the Fe–Pu pairs at 2.98 Å, none of the Pu–Pu pairs at 3.47 Å, all of the Fe–Pu pairs at 4.13 Å and all at 5.74 Å)", "energy_meV_per_magnetic_atom": -51}, {"order": "parallel spins", "energy_meV_per_magnetic_atom": 0}]}, "structure": {"cell": {"a": 7.384, "b": 3.465, "c": 7.623, "beta": 100.8}, "sites": [["Sr", "2e", 0.1761, 0.25, 0.2006], ["Fe", "2e", 0.086, 0.25, 0.5924], ["Pu", "2e", 0.6491, 0.25, 0.1648], ["N", "2e", 0.1377, 0.25, 0.8462], ["N", "2e", 0.5619, 0.25, 0.8671], ["N", "2e", 0.8318, 0.25, 0.4942]], "relaxed_in": "r²SCAN", "starting_structure": "a calculated one from the Alexandria database"}, "ground_state": {"method": "r²SCAN", "program": "dft", "energy_above_hull_meV_per_atom": 38}, "notes_on_the_results": {"notes": ["By their coarse meshes of k-points, the list's energies can be several meV off.", "The runs in the list of orders had another structure, spin state or filling of the orbitals than the ground state, so their energies don't measure the coupling of its spins.", "Spins are opposed in all of the Fe–Fe pairs at 2.43 Å and in all of the Fe–Pu pairs at 2.98 Å.", "This is the lowest state found from 41 collinear starts. The list's distances and energies, per Fe or Pu atom, are from rougher runs with fewer k-points, on one structure close to the final one. With the two compared states relaxed and with the full k-points, this state lies 202 meV per Fe or Pu atom below parallel spins. The list leaves out further states, from −165 up. In the list, the states at −51 and 0 are metals.", "Its orders lie further apart than couplings of spins could put them, mostly by their fillings of the 5f orbitals, so the order is in doubt."]}}